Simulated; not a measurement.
{"formula": "Zr2Au2Ga3", "space_group": "Cmcm", "property": "optical response and colour of a metal", "method": {"name": "r²SCAN", "program": "dft", "known_error": "In our tests on 21 metals, its reflectance near 633 nm missed the measured one by 4 percentage points in the median, but by 19 to 28 in copper, TiN and AuAl₂, and in an earlier test by 38 in VN."}, "notes": ["The spectrum is that of independent particles, without local fields or spin–orbit coupling. The free electrons' damping isn't calculated, but taken as 0.1 eV. The transitions between bands are smeared by 0.1 eV, and their lifetimes, which would smooth peaks and dips, are left out.", "A reflectance is a flat surface's at normal incidence, and the colour is that of its mirror reflection in daylight. They and ε are means over polarisations. The film is free-standing and has that mean ε, and the sunlight is AM1.5G. The sphere is far smaller than the wavelength, and a value for a range is a mean over photon energy.", "r²SCAN puts the filled d bands of Au too high, so any transitions from them begin too low, in a true metal by some tenths of an eV.", "The lowest plasmon is taken as the first energy at which ε₁ rises through zero with an ε₂ under 2, or under 5 if that zero is sharp. The strongest peak of energy loss can lie far higher. Over 8 eV ε₁ often grazes zero, so the plasmon can be many eV wide, and another zero could have counted. Its energy hasn't been tested against measurement."], "values": {"unscreened_plasma_energy_of_free_electrons_eV": 2.9, "least_unscreened_plasma_energy_over_polarisations_eV": 2.64, "polarisation_of_plasmon_and_onset": "along c", "lowest_plasmon_eV": 14.19, "interband_onset_eV": null, "reflectance_percent": {"450 nm": 57, "550 nm": 58, "633 nm": 58, "650 nm": 57}, "permittivity_at_633_nm": {"ε1": 3.4, "ε2": 28}, "interband_ε2": {"0.5 eV": 50, "0.75 eV": 36, "1 eV": 35, "1.25 eV": 39, "1.5 eV": 35, "2 eV": 28, "3 eV": 16, "5 eV": 10}, "colour_CIELAB": {"L*": 81, "a*": -1, "b*": 1, "C*": 1}, "sunlight_absorbed_by_an_opaque_piece_percent": 41, "daylight_through_a_10_nm_film_percent": 16, "width_of_hyperbolic_range_eV": 0.0, "absorption_of_a_small_sphere_in_water_um2_per_um3": {"400 to 700 nm": 12, "700 to 1350 nm": 3.6}, "mean_interband_ε2_from_800_to_2500_nm": 38}, "structure": {"cell": {"a": 4.408, "b": 18.898, "c": 6.121}, "sites": [["Zr", "4c", 0, 0.0266, 0.25], ["Zr", "4c", 0, 0.8578, 0.25], ["Au", "8f", 0, 0.2967, 0.0027], ["Ga", "4c", 0, 0.1777, 0.25], ["Ga", "8f", 0, 0.4347, 0.041]], "relaxed_in": "r²SCAN", "starting_structure": "a calculated one from the Alexandria database"}, "ground_state": {"method": "r²SCAN", "program": "dft", "energy_above_hull_meV_per_atom": 101, "magnetic_order": "none"}, "notes_on_the_results": {"notes": ["The free electrons' plasma energy is 2.90 eV (3.0 along a, 2.6 along b and 3.1 along c). The plasmon is given for light polarised along c, where the crystal conducts best. That polarisation's ε₁ first rises through zero at 0.60 eV, but with an ε₂ of 44 that is too damped to count as a plasmon. The lowest zero that is sharp, or has little loss, is the plasmon at 14.19 eV.", "For light polarised along c, the ε₂ of the transitions between bands is already over 1 at 0.3 eV, the lowest energy that is looked at, so no onset is given. A clear window, in which it stays under 1 just above the plasmon, is looked for only where the plasmon lies under 5 eV.", "The absorption of a small sphere of it in water has no strong, clear peak between 0.5 and 5 eV, but rises to 52 μm² per μm³ by 5 eV. The sphere's plasmon needs ε₁ near −3.5 and a small ε₂.", "From 3.97 eV to 4.61 eV, ε₁ is negative for one polarisation and positive for another, and that is the widest of several such stretches. But to count as hyperbolic it has to be larger in size than ε₂ in both, and no such range is 0.05 eV wide. Within that stretch it comes nearest at 4.20 eV, where ε is 0.85 + 12i along a, −2.4 + 11i along b and 0.02 + 12i along c."]}, "run_times": {"this_property": ["r²SCAN single point with independent-particle optics (14 atoms, 240 k-points, 120-point k-mesh for the optics, 197 bands, k·p interpolation between the k-points): 3.9 min on 4 vCPUs (Intel Xeon)."]}}